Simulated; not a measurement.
{"material": "amorphous Pr₀.₇Zr₀.₃O₁N₀.₄₃ on GaN", "family": "amorphous insulators on GaN and silicon carbide", "design": {"channel": "GaN", "host": "Pr", "guest": "Zr", "share": 0.3, "nitrogen": 0.3}, "what": "one periodic stack of amorphous Pr₀.₇Zr₀.₃O₁N₀.₄₃ and GaN(0001), with two interfaces", "formula": "Ga120Pr28Zr12H18N140O45", "method": "Quenched from the melt with the learned potential PET-MAD, and partly relaxed in r²SCAN (our DFT code) with the channel's inner planes held. The barriers use this stack's line-up, HSE06 edges for the channel, and dielectric-dependent PBE0 edges for the vibrating glass. The channel is two mirrored halves, whose backs are capped with hydrogen and face each other across a gap.", "check_against_measurements": {"summary": "Barriers for holes were compared with 18 photoemission values from three groups, mostly of simple oxides on GaN. A change of insulator within one group's values was 0.63 eV off, against 1.03 eV for predicting no change, but among the metal oxides alone it was hardly better than predicting no change. Barriers for electrons failed the same check (1.6 eV off, no better than no change), and oxynitrides, the interface's own dipole and the other properties are unchecked.", "properties": {"barrier for holes": {"bar": "missed, with an error in a change of 0.63 eV, where 0.5 was allowed and predicting no change gives 1.03", "least_change_taken_as_resolved": "0.65 eV"}}, "failed": {"barrier for electrons": "an error in a change of 1.63 eV, against a bar of 0.50 and 1.60 for predicting no change"}}, "known_limit": "Against 12 measured cases on GaN and SiC, ten of this method's conduction edges were within about 0.8 eV, as often high as low. MgO's was about 3 eV too low, and that of an oxide of Al and Ti 1.5 eV too high. So a change in the barrier for electrons between insulators was no better than predicting none. Where our DFT code holds a lanthanide's 4f shell in the core, it uses pslibrary's PAW files with an added f projector. That projector was set by agreement with VASP, so a repeat in VASP isn't wholly independent.", "caveats": ["The learned potential treated Pr as La. DFT has Pr with its 4f shell in the core, so the edges leave out any 4f levels.", "By our own rule, a cell is partly crystallised if its cations' strongest Bragg peak is over half a perfect crystal's. Glassy ones have 0.15 to 0.4 of it, and some lie between.", "The hybrid's gaps of these glasses can miss those of real films by about 2 eV either way. Silica's is 9.9 eV against a measured 8.9 (Afanas'ev and Stesmans, 2000), and MgO's barriers on GaN are 2.3 eV for holes and 0.1 for electrons, against a measured 1.2 and 2.8 (Supardan and colleagues, 2019)."], "quench_ps": 13.8, "partly_crystallised": false, "strongest_bragg_peak_of_the_cations": 0.258, "barriers_ev": {"electrons": 1.167, "holes": -0.836}, "r2scan_gap_at_one_k_point_ev": 0.631, "largest_force_left_ev_angstrom": 0.23, "structure_from_learned_potential": {"lattice_angstrom": [[9.567, 5.524, 0.0], [-9.567, 5.524, 0.0], [0.0, 0.0, 48.345]], "sites_fractional": [["Ga", 0.9985, 0.4997, 0.5806], ["Ga", 0.1688, 0.8336, 0.5735], ["Ga", 0.0072, 0.0007, 0.5828], ["Ga", 0.1618, 0.328, 0.584], ["Ga", 0.3359, 0.6712, 0.5847], ["Ga", 0.3341, 0.1693, 0.5834], ["Ga", 0.4984, 0.5004, 0.5733], ["Ga", 0.6692, 0.8377, 0.5815], ["Ga", 0.51, 0.005, 0.5826], ["Ga", 0.6693, 0.3385, 0.578], ["Ga", 0.8319, 0.665, 0.5787], ["Ga", 0.8366, 0.1677, 0.568], ["N", 0.1693, 0.6661, 0.5673], ["N", 0.3393, 0.0035, 0.569], ["N", 0.1691, 0.1669, 0.568], ["N", 0.329, 0.4998, 0.5689], ["N", 0.5018, 0.8357, 0.5681], ["N", 0.4972, 0.332, 0.5664], ["N", 0.6658, 0.67, 0.5667], ["N", 0.8393, 0.9991, 0.5668], ["N", 0.6677, 0.1697, 0.5655], ["N", 0.8354, 0.5026, 0.5652], ["N", 0.0005, 0.8333, 0.5667], ["N", 0.0048, 0.3368, 0.5655], ["Ga", 0.1674, 0.6651, 0.5264], ["Ga", 0.336, 0.0026, 0.5268], ["Ga", 0.1671, 0.1671, 0.5278], ["Ga", 0.3304, 0.5, 0.5271], ["Ga", 0.4996, 0.8332, 0.5277], ["Ga", 0.4987, 0.3316, 0.5258], ["Ga", 0.6675, 0.6682, 0.5258], ["Ga", 0.8342, 0.996, 0.5256], ["Ga", 0.6635, 0.1665, 0.5249], ["Ga", 0.8342, 0.5004, 0.5258], ["Ga", 0.9991, 0.8337, 0.5259], ["Ga", 0.0045, 0.3374, 0.5252], ["N", 0.0, 0.5, 0.5134], ["N", 0.1667, 0.8333, 0.5134], ["N", 0.0, 0.0, 0.5134], ["N", 0.1667, 0.3333, 0.5134], ["N", 0.3333, 0.6667, 0.5134], ["N", 0.3333, 0.1667, 0.5134], ["N", 0.5, 0.5, 0.5134], ["N", 0.6667, 0.8333, 0.5134], ["N", 0.5, 0.0, 0.5134], ["N", 0.6667, 0.3333, 0.5134], ["N", 0.8333, 0.6667, 0.5134], ["N", 0.8333, 0.1667, 0.5134], ["Ga", 0.0, 0.5, 0.4729], ["Ga", 0.1667, 0.8333, 0.4729], ["Ga", 0.0, 0.0, 0.4729], ["Ga", 0.1667, 0.3333, 0.4729], ["Ga", 0.3333, 0.6667, 0.4729], ["Ga", 0.3333, 0.1667, 0.4729], ["Ga", 0.5, 0.5, 0.4729], ["Ga", 0.6667, 0.8333, 0.4729], ["Ga", 0.5, 0.0, 0.4729], ["Ga", 0.6667, 0.3333, 0.4729], ["Ga", 0.8333, 0.6667, 0.4729], ["Ga", 0.8333, 0.1667, 0.4729], ["N", 0.1667, 0.6667, 0.4597], ["N", 0.3333, 1.0, 0.4597], ["N", 0.1667, 0.1667, 0.4597], ["N", 0.3333, 0.5, 0.4597], ["N", 0.5, 0.8333, 0.4597], ["N", 0.5, 0.3333, 0.4597], ["N", 0.6667, 0.6667, 0.4597], ["N", 0.8333, 1.0, 0.4597], ["N", 0.6667, 0.1667, 0.4597], ["N", 0.8333, 0.5, 0.4597], ["N", 0.0, 0.8333, 0.4597], ["N", 1.0, 0.3333, 0.4597], ["Ga", 0.1667, 0.6667, 0.4192], ["Ga", 0.3333, 1.0, 0.4192], ["Ga", 0.1667, 0.1667, 0.4192], ["Ga", 0.3333, 0.5, 0.4192], ["Ga", 0.5, 0.8333, 0.4192], ["Ga", 0.5, 0.3333, 0.4192], ["Ga", 0.6667, 0.6667, 0.4192], ["Ga", 0.8333, 1.0, 0.4192], ["Ga", 0.6667, 0.1667, 0.4192], ["Ga", 0.8333, 0.5, 0.4192], ["Ga", 0.0, 0.8333, 0.4192], ["Ga", 1.0, 0.3333, 0.4192], ["N", 0.0, 0.5, 0.406], ["N", 0.1667, 0.8333, 0.406], ["N", 0.0, 0.0, 0.406], ["N", 0.1667, 0.3333, 0.406], ["N", 0.3333, 0.6667, 0.406], ["N", 0.3333, 0.1667, 0.406], ["N", 0.5, 0.5, 0.406], ["N", 0.6667, 0.8333, 0.406], ["N", 0.5, 0.0, 0.406], ["N", 0.6667, 0.3333, 0.406], ["N", 0.8333, 0.6667, 0.406], ["N", 0.8333, 0.1667, 0.406], ["Ga", 0.0, 0.5, 0.3655], ["Ga", 0.1667, 0.8333, 0.3655], ["Ga", 0.0, 0.0, 0.3655], ["Ga", 0.1667, 0.3333, 0.3655], ["Ga", 0.3333, 0.6667, 0.3655], ["Ga", 0.3333, 0.1667, 0.3655], ["Ga", 0.5, 0.5, 0.3655], ["Ga", 0.6667, 0.8333, 0.3655], ["Ga", 0.5, 0.0, 0.3655], ["Ga", 0.6667, 0.3333, 0.3655], ["Ga", 0.8333, 0.6667, 0.3655], ["Ga", 0.8333, 0.1667, 0.3655], ["N", 0.1667, 0.6667, 0.3522], ["N", 0.3333, 1.0, 0.3522], ["N", 0.1667, 0.1667, 0.3522], ["N", 0.3333, 0.5, 0.3522], ["N", 0.5, 0.8333, 0.3522], ["N", 0.5, 0.3333, 0.3522], ["N", 0.6667, 0.6667, 0.3522], ["N", 0.8333, 1.0, 0.3522], ["N", 0.6667, 0.1667, 0.3522], ["N", 0.8333, 0.5, 0.3522], ["N", 0.0, 0.8333, 0.3522], ["N", 1.0, 0.3333, 0.3522], ["H", 0.3333, 1.0, 0.3311], ["H", 0.1667, 0.1667, 0.3311], ["H", 0.3333, 0.5, 0.3311], ["H", 0.5, 0.8333, 0.3311], ["H", 0.6667, 0.6667, 0.3311], ["H", 0.6667, 0.1667, 0.3311], ["H", 0.8333, 0.5, 0.3311], ["H", 0.0, 0.8333, 0.3311], ["H", 1.0, 0.3333, 0.3311], ["Ga", 0.0155, 0.5003, 0.0014], ["Ga", 0.1721, 0.8345, 0.9996], ["Ga", 0.0003, 0.0045, 0.0077], ["Ga", 0.1633, 0.3562, 0.998], ["Ga", 0.3095, 0.6465, 0.0014], ["Ga", 0.3355, 0.1798, 0.9966], ["Ga", 0.507, 0.5236, 0.9991], ["Ga", 0.6396, 0.805, 0.0012], ["Ga", 0.4946, 0.0023, 0.9996], ["Ga", 0.6741, 0.34, 0.9986], ["Ga", 0.8376, 0.6698, 0.9989], ["Ga", 0.8285, 0.1558, 0.9986], ["N", 0.1641, 0.6738, 0.0166], ["N", 0.3314, 0.0096, 0.0121], ["N", 0.1651, 0.1789, 0.0109], ["N", 0.3361, 0.498, 0.0151], ["N", 0.4848, 0.8278, 0.0126], ["N", 0.5051, 0.3454, 0.0102], ["N", 0.6763, 0.6659, 0.0162], ["N", 0.8203, 0.9844, 0.0124], ["N", 0.6657, 0.1665, 0.0119], ["N", 0.8439, 0.5048, 0.0118], ["N", 0.0053, 0.838, 0.0123], ["N", 0.988, 0.3213, 0.0142], ["Ga", 0.1666, 0.6678, 0.0554], ["Ga", 0.333, 0.0013, 0.0529], ["Ga", 0.1699, 0.1715, 0.0534], ["Ga", 0.3343, 0.4995, 0.0546], ["Ga", 0.4972, 0.8328, 0.0536], ["Ga", 0.5012, 0.3358, 0.0522], ["Ga", 0.6677, 0.6659, 0.055], ["Ga", 0.8296, 0.9982, 0.0542], ["Ga", 0.6668, 0.1671, 0.053], ["Ga", 0.8349, 0.5006, 0.0529], ["Ga", 0.0005, 0.8311, 0.054], ["Ga", 0.9986, 0.3314, 0.054], ["N", 0.0, 0.5, 0.067], ["N", 0.1667, 0.8333, 0.067], ["N", 0.0, 0.0, 0.067], ["N", 0.1667, 0.3333, 0.067], ["N", 0.3333, 0.6667, 0.067], ["N", 0.3333, 0.1667, 0.067], ["N", 0.5, 0.5, 0.067], ["N", 0.6667, 0.8333, 0.067], ["N", 0.5, 0.0, 0.067], ["N", 0.6667, 0.3333, 0.067], ["N", 0.8333, 0.6667, 0.067], ["N", 0.8333, 0.1667, 0.067], ["Ga", 0.0, 0.5, 0.1074], ["Ga", 0.1667, 0.8333, 0.1074], ["Ga", 0.0, 0.0, 0.1074], ["Ga", 0.1667, 0.3333, 0.1074], ["Ga", 0.3333, 0.6667, 0.1074], ["Ga", 0.3333, 0.1667, 0.1074], ["Ga", 0.5, 0.5, 0.1074], ["Ga", 0.6667, 0.8333, 0.1074], ["Ga", 0.5, 0.0, 0.1074], ["Ga", 0.6667, 0.3333, 0.1074], ["Ga", 0.8333, 0.6667, 0.1074], ["Ga", 0.8333, 0.1667, 0.1074], ["N", 0.1667, 0.6667, 0.1207], ["N", 0.3333, 1.0, 0.1207], ["N", 0.1667, 0.1667, 0.1207], ["N", 0.3333, 0.5, 0.1207], ["N", 0.5, 0.8333, 0.1207], ["N", 0.5, 0.3333, 0.1207], ["N", 0.6667, 0.6667, 0.1207], ["N", 0.8333, 1.0, 0.1207], ["N", 0.6667, 0.1667, 0.1207], ["N", 0.8333, 0.5, 0.1207], ["N", 0.0, 0.8333, 0.1207], ["N", 1.0, 0.3333, 0.1207], ["Ga", 0.1667, 0.6667, 0.1612], ["Ga", 0.3333, 1.0, 0.1612], ["Ga", 0.1667, 0.1667, 0.1612], ["Ga", 0.3333, 0.5, 0.1612], ["Ga", 0.5, 0.8333, 0.1612], ["Ga", 0.5, 0.3333, 0.1612], ["Ga", 0.6667, 0.6667, 0.1612], ["Ga", 0.8333, 1.0, 0.1612], ["Ga", 0.6667, 0.1667, 0.1612], ["Ga", 0.8333, 0.5, 0.1612], ["Ga", 0.0, 0.8333, 0.1612], ["Ga", 1.0, 0.3333, 0.1612], ["N", 0.0, 0.5, 0.1744], ["N", 0.1667, 0.8333, 0.1744], ["N", 0.0, 0.0, 0.1744], ["N", 0.1667, 0.3333, 0.1744], ["N", 0.3333, 0.6667, 0.1744], ["N", 0.3333, 0.1667, 0.1744], ["N", 0.5, 0.5, 0.1744], ["N", 0.6667, 0.8333, 0.1744], ["N", 0.5, 0.0, 0.1744], ["N", 0.6667, 0.3333, 0.1744], ["N", 0.8333, 0.6667, 0.1744], ["N", 0.8333, 0.1667, 0.1744], ["Ga", 0.0, 0.5, 0.2149], ["Ga", 0.1667, 0.8333, 0.2149], ["Ga", 0.0, 0.0, 0.2149], ["Ga", 0.1667, 0.3333, 0.2149], ["Ga", 0.3333, 0.6667, 0.2149], ["Ga", 0.3333, 0.1667, 0.2149], ["Ga", 0.5, 0.5, 0.2149], ["Ga", 0.6667, 0.8333, 0.2149], ["Ga", 0.5, 0.0, 0.2149], ["Ga", 0.6667, 0.3333, 0.2149], ["Ga", 0.8333, 0.6667, 0.2149], ["Ga", 0.8333, 0.1667, 0.2149], ["N", 0.1667, 0.6667, 0.2281], ["N", 0.3333, 1.0, 0.2281], ["N", 0.1667, 0.1667, 0.2281], ["N", 0.3333, 0.5, 0.2281], ["N", 0.5, 0.8333, 0.2281], ["N", 0.5, 0.3333, 0.2281], ["N", 0.6667, 0.6667, 0.2281], ["N", 0.8333, 1.0, 0.2281], ["N", 0.6667, 0.1667, 0.2281], ["N", 0.8333, 0.5, 0.2281], ["N", 0.0, 0.8333, 0.2281], ["N", 1.0, 0.3333, 0.2281], ["H", 0.3333, 1.0, 0.2492], ["H", 0.1667, 0.1667, 0.2492], ["H", 0.3333, 0.5, 0.2492], ["H", 0.5, 0.8333, 0.2492], ["H", 0.6667, 0.6667, 0.2492], ["H", 0.6667, 0.1667, 0.2492], ["H", 0.8333, 0.5, 0.2492], ["H", 0.0, 0.8333, 0.2492], ["H", 1.0, 0.3333, 0.2492], ["O", 0.49, 0.9956, 0.9612], ["Zr", 0.716, 0.1924, 0.8252], ["Pr", 0.6494, 0.5057, 0.9344], ["O", 0.0172, 0.9762, 0.62], ["N", 0.1589, 0.5899, 0.8001], ["O", 0.627, 0.9249, 0.9185], ["Zr", 0.4101, 0.1013, 0.7157], ["O", 0.93, 0.3489, 0.9139], ["Pr", 0.7864, 0.8803, 0.9446], ["O", 0.9117, 0.0686, 0.6647], ["O", 0.9351, 0.2823, 0.7229], ["N", 0.8268, 0.4634, 0.7503], ["N", 0.5697, 0.2577, 0.8405], ["Zr", 0.0146, 0.6316, 0.819], ["O", 0.712, 0.0477, 0.7499], ["O", 0.6514, 0.4532, 0.6684], ["O", 0.5664, 0.043, 0.6193], ["Zr", 0.8244, 0.4973, 0.6382], ["N", 0.5528, 0.6801, 0.9673], ["O", 0.7083, 0.7187, 0.9053], ["N", 0.3944, 0.566, 0.8217], ["O", 0.1854, 0.3227, 0.7522], ["O", 0.8988, 0.4124, 0.8282], ["Pr", 0.1705, 0.7135, 0.7581], ["Pr", 0.5044, 0.5031, 0.6897], ["N", 0.9736, 0.4741, 0.6183], ["O", 0.604, 0.4982, 0.7874], ["N", 0.1873, 0.8014, 0.8381], ["O", 0.0827, 0.7855, 0.9004], ["N", 0.7912, 0.296, 0.6607], ["Pr", 0.6802, 0.1638, 0.9349], ["O", 0.9195, 0.9409, 0.7278], ["Zr", 0.2619, 0.8233, 0.8781], ["Pr", 0.2079, 0.994, 0.9329], ["Zr", 0.1488, 0.4196, 0.7191], ["O", 0.6314, 0.3073, 0.9034], ["O", 0.4544, 0.3991, 0.8747], ["Zr", 0.8942, 0.77, 0.8888], ["N", 0.9947, 0.7426, 0.7876], ["Pr", 0.3307, 0.5286, 0.8744], ["Zr", 0.5936, 0.3508, 0.7558], ["O", 0.1904, 0.1023, 0.8017], ["O", 0.5775, 0.5151, 0.733], ["O", 0.3405, 0.1736, 0.6212], ["Zr", 0.3552, 0.7464, 0.82], ["Pr", 0.1663, 0.7887, 0.6834], ["Zr", 0.7068, 0.9508, 0.7853], ["Pr", 0.8476, 0.4121, 0.8767], ["O", 0.6596, 0.35, 0.615], ["Zr", 0.8004, 0.262, 0.76], ["O", 0.982, 0.9609, 0.9164], ["O", 0.1026, 0.5626, 0.6962], ["O", 0.2088, 0.9012, 0.7237], ["Pr", 0.827, 0.4287, 0.7018], ["O", 0.7002, 0.3565, 0.9607], ["N", 0.3571, 0.0252, 0.8929], ["N", 0.7757, 0.1604, 0.8655], ["N", 0.3806, 0.1786, 0.753], ["Pr", 0.6026, 0.5, 0.8334], ["N", 0.6337, 0.228, 0.7843], ["O", 0.3615, 0.1993, 0.6863], ["O", 0.8431, 0.5728, 0.9081], ["O", 0.2366, 0.3926, 0.685], ["O", 0.8648, 0.192, 0.7949], ["Pr", 0.0142, 0.9203, 0.8242], ["O", 0.8277, 0.1119, 0.9613], ["Pr", 0.4159, 0.5404, 0.7711], ["O", 0.2861, 0.5954, 0.7385], ["O", 0.8849, 0.9249, 0.8627], ["Pr", 0.0937, 0.3631, 0.8152], ["Pr", 0.8326, 0.8159, 0.6493], ["O", 0.359, 0.8619, 0.7836], ["Pr", 0.5278, 0.1984, 0.6512], ["N", 0.1626, 0.5109, 0.9733], ["Pr", 0.8026, 0.7132, 0.7592], ["Pr", 0.1641, 0.1633, 0.6513], ["Pr", 0.6506, 0.9105, 0.8678], ["Pr", 0.1307, 0.0929, 0.7555], ["O", 0.1791, 0.8053, 0.9614], ["N", 0.6185, 0.2306, 0.7209], ["N", 0.3372, 0.681, 0.6234], ["Pr", 0.3989, 0.0772, 0.7989], ["O", 0.9376, 0.6705, 0.6672], ["O", 0.2429, 0.6636, 0.9089], ["O", 0.6131, 0.7589, 0.7683], ["O", 0.8761, 0.9272, 0.7896], ["Zr", 0.4749, 0.2246, 0.8775], ["Pr", 0.4187, 0.7774, 0.9433], ["Pr", 0.1584, 0.4982, 0.6469], ["O", 0.8591, 0.6518, 0.8499], ["O", 0.8349, 0.6856, 0.9608], ["Pr", 0.8505, 0.1887, 0.6308], ["O", 0.3214, 0.1862, 0.959], ["N", 0.6008, 0.9667, 0.8192], ["Pr", 0.0388, 0.5886, 0.9358], ["N", 0.4046, 0.7677, 0.8622], ["O", 0.811, 0.6519, 0.6161], ["O", 0.6245, 0.7514, 0.6774], ["Pr", 0.5139, 0.8479, 0.6487], ["O", 0.6946, 0.8639, 0.6189], ["Pr", 0.8016, 0.0299, 0.7082], ["N", 0.1175, 0.3497, 0.8618], ["O", 0.4066, 0.9583, 0.6783], ["N", 0.1207, 0.3001, 0.622], ["Pr", 0.9719, 0.1809, 0.8907]]}, "structure_after_r2scan": {"lattice_angstrom": [[9.567, 5.524, 0.0], [-9.567, 5.524, 0.0], [0.0, 0.0, 48.345]], "sites_fractional": [["Ga", 0.9976, 0.497, 0.5816], ["Ga", 0.169, 0.8326, 0.5748], ["Ga", 0.0085, 0.9993, 0.5836], ["Ga", 0.1613, 0.3258, 0.5848], ["Ga", 0.3357, 0.6693, 0.585], ["Ga", 0.3345, 0.1682, 0.5844], ["Ga", 0.4991, 0.4991, 0.5742], ["Ga", 0.6696, 0.8363, 0.5821], ["Ga", 0.5114, 0.0041, 0.5833], ["Ga", 0.6685, 0.3371, 0.5788], ["Ga", 0.8321, 0.6631, 0.579], ["Ga", 0.8376, 0.1673, 0.5696], ["N", 0.1685, 0.665, 0.5676], ["N", 0.34, 0.0021, 0.5693], ["N", 0.1696, 0.1652, 0.5683], ["N", 0.3297, 0.4982, 0.5689], ["N", 0.5027, 0.8349, 0.5683], ["N", 0.4969, 0.3308, 0.5664], ["N", 0.666, 0.6689, 0.5667], ["N", 0.84, 0.9985, 0.5672], ["N", 0.6687, 0.1691, 0.5658], ["N", 0.8348, 0.5005, 0.5654], ["N", 0.0008, 0.832, 0.5668], ["N", 0.0053, 0.3354, 0.5657], ["Ga", 0.1672, 0.6651, 0.527], ["Ga", 0.336, 0.0024, 0.5274], ["Ga", 0.1673, 0.167, 0.5283], ["Ga", 0.3305, 0.4997, 0.5276], ["Ga", 0.4996, 0.8331, 0.528], ["Ga", 0.4986, 0.3315, 0.5262], ["Ga", 0.6673, 0.668, 0.5262], ["Ga", 0.8345, 0.9964, 0.5262], ["Ga", 0.6641, 0.1666, 0.5255], ["Ga", 0.8342, 0.5002, 0.5262], ["Ga", 0.9994, 0.8337, 0.5264], ["Ga", 0.0042, 0.3369, 0.5258], ["N", 0.0, 0.5, 0.5134], ["N", 0.1667, 0.8333, 0.5134], ["N", 0.0, 0.0, 0.5134], ["N", 0.1667, 0.3333, 0.5134], ["N", 0.3333, 0.6667, 0.5134], ["N", 0.3333, 0.1667, 0.5134], ["N", 0.5, 0.5, 0.5134], ["N", 0.6667, 0.8333, 0.5134], ["N", 0.5, 0.0, 0.5134], ["N", 0.6667, 0.3333, 0.5134], ["N", 0.8333, 0.6667, 0.5134], ["N", 0.8333, 0.1667, 0.5134], ["Ga", 0.0, 0.5, 0.4729], ["Ga", 0.1667, 0.8333, 0.4729], ["Ga", 0.0, 0.0, 0.4729], ["Ga", 0.1667, 0.3333, 0.4729], ["Ga", 0.3333, 0.6667, 0.4729], ["Ga", 0.3333, 0.1667, 0.4729], ["Ga", 0.5, 0.5, 0.4729], ["Ga", 0.6667, 0.8333, 0.4729], ["Ga", 0.5, 0.0, 0.4729], ["Ga", 0.6667, 0.3333, 0.4729], ["Ga", 0.8333, 0.6667, 0.4729], ["Ga", 0.8333, 0.1667, 0.4729], ["N", 0.1667, 0.6667, 0.4597], ["N", 0.3333, 1.0, 0.4597], ["N", 0.1667, 0.1667, 0.4597], ["N", 0.3333, 0.5, 0.4597], ["N", 0.5, 0.8333, 0.4597], ["N", 0.5, 0.3333, 0.4597], ["N", 0.6667, 0.6667, 0.4597], ["N", 0.8333, 1.0, 0.4597], ["N", 0.6667, 0.1667, 0.4597], ["N", 0.8333, 0.5, 0.4597], ["N", 0.0, 0.8333, 0.4597], ["N", 1.0, 0.3333, 0.4597], ["Ga", 0.1667, 0.6667, 0.4192], ["Ga", 0.3333, 1.0, 0.4192], ["Ga", 0.1667, 0.1667, 0.4192], ["Ga", 0.3333, 0.5, 0.4192], ["Ga", 0.5, 0.8333, 0.4192], ["Ga", 0.5, 0.3333, 0.4192], ["Ga", 0.6667, 0.6667, 0.4192], ["Ga", 0.8333, 1.0, 0.4192], ["Ga", 0.6667, 0.1667, 0.4192], ["Ga", 0.8333, 0.5, 0.4192], ["Ga", 0.0, 0.8333, 0.4192], ["Ga", 1.0, 0.3333, 0.4192], ["N", 0.0, 0.5, 0.406], ["N", 0.1667, 0.8333, 0.406], ["N", 0.0, 0.0, 0.406], ["N", 0.1667, 0.3333, 0.406], ["N", 0.3333, 0.6667, 0.406], ["N", 0.3333, 0.1667, 0.406], ["N", 0.5, 0.5, 0.406], ["N", 0.6667, 0.8333, 0.406], ["N", 0.5, 0.0, 0.406], ["N", 0.6667, 0.3333, 0.406], ["N", 0.8333, 0.6667, 0.406], ["N", 0.8333, 0.1667, 0.406], ["Ga", 0.0, 0.5, 0.3655], ["Ga", 0.1667, 0.8333, 0.3655], ["Ga", 0.0, 0.0, 0.3655], ["Ga", 0.1667, 0.3333, 0.3655], ["Ga", 0.3333, 0.6667, 0.3655], ["Ga", 0.3333, 0.1667, 0.3655], ["Ga", 0.5, 0.5, 0.3655], ["Ga", 0.6667, 0.8333, 0.3655], ["Ga", 0.5, 0.0, 0.3655], ["Ga", 0.6667, 0.3333, 0.3655], ["Ga", 0.8333, 0.6667, 0.3655], ["Ga", 0.8333, 0.1667, 0.3655], ["N", 0.1667, 0.6667, 0.3522], ["N", 0.3333, 1.0, 0.3522], ["N", 0.1667, 0.1667, 0.3522], ["N", 0.3333, 0.5, 0.3522], ["N", 0.5, 0.8333, 0.3522], ["N", 0.5, 0.3333, 0.3522], ["N", 0.6667, 0.6667, 0.3522], ["N", 0.8333, 1.0, 0.3522], ["N", 0.6667, 0.1667, 0.3522], ["N", 0.8333, 0.5, 0.3522], ["N", 0.0, 0.8333, 0.3522], ["N", 1.0, 0.3333, 0.3522], ["H", 0.3333, 1.0, 0.3311], ["H", 0.1667, 0.1667, 0.3311], ["H", 0.3333, 0.5, 0.3311], ["H", 0.5, 0.8333, 0.3311], ["H", 0.6667, 0.6667, 0.3311], ["H", 0.6667, 0.1667, 0.3311], ["H", 0.8333, 0.5, 0.3311], ["H", 0.0, 0.8333, 0.3311], ["H", 1.0, 0.3333, 0.3311], ["Ga", 0.0156, 0.4992, 0.0011], ["Ga", 0.1729, 0.832, 0.9994], ["Ga", 1.0, 0.0033, 0.0074], ["Ga", 0.1632, 0.354, 0.9977], ["Ga", 0.3112, 0.6453, 0.0009], ["Ga", 0.3355, 0.1788, 0.9965], ["Ga", 0.5066, 0.523, 0.9983], ["Ga", 0.6404, 0.8054, 0.0007], ["Ga", 0.4955, 0.002, 0.9994], ["Ga", 0.6749, 0.3382, 0.9981], ["Ga", 0.8357, 0.668, 0.9988], ["Ga", 0.8287, 0.1532, 0.9985], ["N", 0.1648, 0.6716, 0.0166], ["N", 0.3318, 0.0084, 0.0122], ["N", 0.1648, 0.1774, 0.0113], ["N", 0.3359, 0.4962, 0.015], ["N", 0.4853, 0.8276, 0.0127], ["N", 0.5062, 0.3448, 0.0101], ["N", 0.6749, 0.665, 0.016], ["N", 0.8207, 0.9831, 0.0129], ["N", 0.6668, 0.1657, 0.0121], ["N", 0.8441, 0.5042, 0.0118], ["N", 0.0054, 0.8366, 0.0122], ["N", 0.988, 0.3199, 0.0141], ["Ga", 0.1668, 0.6675, 0.0552], ["Ga", 0.3331, 0.0013, 0.0526], ["Ga", 0.1698, 0.1715, 0.0531], ["Ga", 0.3343, 0.4994, 0.0543], ["Ga", 0.497, 0.8327, 0.0532], ["Ga", 0.5015, 0.3363, 0.0517], ["Ga", 0.6674, 0.6658, 0.0547], ["Ga", 0.8295, 0.9978, 0.054], ["Ga", 0.6668, 0.167, 0.0527], ["Ga", 0.8351, 0.5005, 0.0526], ["Ga", 0.0006, 0.8311, 0.0537], ["Ga", 0.9986, 0.3313, 0.0537], ["N", 0.0, 0.5, 0.067], ["N", 0.1667, 0.8333, 0.067], ["N", 0.0, 0.0, 0.067], ["N", 0.1667, 0.3333, 0.067], ["N", 0.3333, 0.6667, 0.067], ["N", 0.3333, 0.1667, 0.067], ["N", 0.5, 0.5, 0.067], ["N", 0.6667, 0.8333, 0.067], ["N", 0.5, 0.0, 0.067], ["N", 0.6667, 0.3333, 0.067], ["N", 0.8333, 0.6667, 0.067], ["N", 0.8333, 0.1667, 0.067], ["Ga", 0.0, 0.5, 0.1074], ["Ga", 0.1667, 0.8333, 0.1074], ["Ga", 0.0, 0.0, 0.1074], ["Ga", 0.1667, 0.3333, 0.1074], ["Ga", 0.3333, 0.6667, 0.1074], ["Ga", 0.3333, 0.1667, 0.1074], ["Ga", 0.5, 0.5, 0.1074], ["Ga", 0.6667, 0.8333, 0.1074], ["Ga", 0.5, 0.0, 0.1074], ["Ga", 0.6667, 0.3333, 0.1074], ["Ga", 0.8333, 0.6667, 0.1074], ["Ga", 0.8333, 0.1667, 0.1074], ["N", 0.1667, 0.6667, 0.1207], ["N", 0.3333, 1.0, 0.1207], ["N", 0.1667, 0.1667, 0.1207], ["N", 0.3333, 0.5, 0.1207], ["N", 0.5, 0.8333, 0.1207], ["N", 0.5, 0.3333, 0.1207], ["N", 0.6667, 0.6667, 0.1207], ["N", 0.8333, 1.0, 0.1207], ["N", 0.6667, 0.1667, 0.1207], ["N", 0.8333, 0.5, 0.1207], ["N", 0.0, 0.8333, 0.1207], ["N", 1.0, 0.3333, 0.1207], ["Ga", 0.1667, 0.6667, 0.1612], ["Ga", 0.3333, 1.0, 0.1612], ["Ga", 0.1667, 0.1667, 0.1612], ["Ga", 0.3333, 0.5, 0.1612], ["Ga", 0.5, 0.8333, 0.1612], ["Ga", 0.5, 0.3333, 0.1612], ["Ga", 0.6667, 0.6667, 0.1612], ["Ga", 0.8333, 1.0, 0.1612], ["Ga", 0.6667, 0.1667, 0.1612], ["Ga", 0.8333, 0.5, 0.1612], ["Ga", 0.0, 0.8333, 0.1612], ["Ga", 1.0, 0.3333, 0.1612], ["N", 0.0, 0.5, 0.1744], ["N", 0.1667, 0.8333, 0.1744], ["N", 0.0, 0.0, 0.1744], ["N", 0.1667, 0.3333, 0.1744], ["N", 0.3333, 0.6667, 0.1744], ["N", 0.3333, 0.1667, 0.1744], ["N", 0.5, 0.5, 0.1744], ["N", 0.6667, 0.8333, 0.1744], ["N", 0.5, 0.0, 0.1744], ["N", 0.6667, 0.3333, 0.1744], ["N", 0.8333, 0.6667, 0.1744], ["N", 0.8333, 0.1667, 0.1744], ["Ga", 0.0, 0.5, 0.2149], ["Ga", 0.1667, 0.8333, 0.2149], ["Ga", 0.0, 0.0, 0.2149], ["Ga", 0.1667, 0.3333, 0.2149], ["Ga", 0.3333, 0.6667, 0.2149], ["Ga", 0.3333, 0.1667, 0.2149], ["Ga", 0.5, 0.5, 0.2149], ["Ga", 0.6667, 0.8333, 0.2149], ["Ga", 0.5, 0.0, 0.2149], ["Ga", 0.6667, 0.3333, 0.2149], ["Ga", 0.8333, 0.6667, 0.2149], ["Ga", 0.8333, 0.1667, 0.2149], ["N", 0.1667, 0.6667, 0.2281], ["N", 0.3333, 1.0, 0.2281], ["N", 0.1667, 0.1667, 0.2281], ["N", 0.3333, 0.5, 0.2281], ["N", 0.5, 0.8333, 0.2281], ["N", 0.5, 0.3333, 0.2281], ["N", 0.6667, 0.6667, 0.2281], ["N", 0.8333, 1.0, 0.2281], ["N", 0.6667, 0.1667, 0.2281], ["N", 0.8333, 0.5, 0.2281], ["N", 0.0, 0.8333, 0.2281], ["N", 1.0, 0.3333, 0.2281], ["H", 0.3333, 1.0, 0.2492], ["H", 0.1667, 0.1667, 0.2492], ["H", 0.3333, 0.5, 0.2492], ["H", 0.5, 0.8333, 0.2492], ["H", 0.6667, 0.6667, 0.2492], ["H", 0.6667, 0.1667, 0.2492], ["H", 0.8333, 0.5, 0.2492], ["H", 0.0, 0.8333, 0.2492], ["H", 1.0, 0.3333, 0.2492], ["O", 0.4954, 0.9966, 0.9613], ["Zr", 0.7225, 0.1795, 0.8241], ["Pr", 0.6546, 0.4963, 0.932], ["O", 0.022, 0.9708, 0.6203], ["N", 0.1774, 0.5991, 0.8054], ["O", 0.6299, 0.9194, 0.9176], ["Zr", 0.4076, 0.1019, 0.717], ["O", 0.9294, 0.3379, 0.9136], ["Pr", 0.7878, 0.8706, 0.9424], ["O", 0.9149, 0.0536, 0.6663], ["O", 0.9445, 0.3012, 0.7229], ["N", 0.8238, 0.4611, 0.75], ["N", 0.5706, 0.2435, 0.8416], ["Zr", 0.0188, 0.6279, 0.8221], ["O", 0.7259, 0.0442, 0.7468], ["O", 0.6531, 0.4464, 0.6684], ["O", 0.5727, 0.0416, 0.6194], ["Zr", 0.8192, 0.4899, 0.6388], ["N", 0.5439, 0.6767, 0.968], ["O", 0.7207, 0.7119, 0.9047], ["N", 0.4296, 0.5734, 0.8227], ["O", 0.189, 0.321, 0.752], ["O", 0.902, 0.4017, 0.8283], ["Pr", 0.1853, 0.7213, 0.7623], ["Pr", 0.4968, 0.4846, 0.6903], ["N", 0.9694, 0.4653, 0.6188], ["O", 0.6103, 0.4928, 0.7867], ["N", 0.1377, 0.8073, 0.8457], ["O", 0.0878, 0.7739, 0.9049], ["N", 0.7867, 0.288, 0.6609], ["Pr", 0.6872, 0.1574, 0.9343], ["O", 0.9217, 0.9, 0.7275], ["Zr", 0.2582, 0.8216, 0.8785], ["Pr", 0.2045, 0.9858, 0.9337], ["Zr", 0.1532, 0.4213, 0.7196], ["O", 0.6271, 0.2931, 0.904], ["O", 0.4644, 0.4015, 0.8777], ["Zr", 0.9067, 0.7575, 0.8874], ["N", 0.0001, 0.7352, 0.7903], ["Pr", 0.34, 0.5285, 0.8732], ["Zr", 0.5985, 0.3473, 0.7561], ["O", 0.198, 0.1132, 0.8027], ["O", 0.567, 0.5058, 0.7333], ["O", 0.3413, 0.1705, 0.6218], ["Zr", 0.3976, 0.7479, 0.8191], ["Pr", 0.1659, 0.7857, 0.6852], ["Zr", 0.7228, 0.9481, 0.7828], ["Pr", 0.8316, 0.3915, 0.8757], ["O", 0.6524, 0.348, 0.6153], ["Zr", 0.8014, 0.2541, 0.7581], ["O", 0.9901, 0.9595, 0.9163], ["O", 0.1094, 0.561, 0.6942], ["O", 0.2199, 0.8953, 0.7258], ["Pr", 0.835, 0.4307, 0.7022], ["O", 0.704, 0.3501, 0.9606], ["N", 0.3503, 0.0208, 0.8943], ["N", 0.7827, 0.1483, 0.8647], ["N", 0.3797, 0.1773, 0.7535], ["Pr", 0.6053, 0.4922, 0.8336], ["N", 0.6392, 0.222, 0.7841], ["O", 0.3617, 0.2015, 0.6859], ["O", 0.8507, 0.5608, 0.9081], ["O", 0.2417, 0.3913, 0.6847], ["O", 0.8713, 0.1889, 0.7928], ["Pr", 0.0223, 0.9229, 0.8239], ["O", 0.8295, 0.1033, 0.9618], ["Pr", 0.4249, 0.5329, 0.7702], ["O", 0.2852, 0.595, 0.7402], ["O", 0.886, 0.9063, 0.8623], ["Pr", 0.0939, 0.3608, 0.8154], ["Pr", 0.835, 0.8102, 0.649], ["O", 0.3693, 0.8737, 0.7869], ["Pr", 0.5282, 0.192, 0.6527], ["N", 0.1627, 0.5083, 0.9733], ["Pr", 0.8116, 0.6997, 0.7606], ["Pr", 0.1662, 0.1625, 0.6522], ["Pr", 0.6623, 0.9026, 0.8674], ["Pr", 0.1286, 0.0898, 0.7572], ["O", 0.1823, 0.7989, 0.9619], ["N", 0.6151, 0.228, 0.7204], ["N", 0.3358, 0.6775, 0.6234], ["Pr", 0.4028, 0.0865, 0.8], ["O", 0.9355, 0.6659, 0.667], ["O", 0.2543, 0.6552, 0.9081], ["O", 0.6199, 0.7567, 0.7666], ["O", 0.8935, 0.9297, 0.7859], ["Zr", 0.4695, 0.218, 0.8781], ["Pr", 0.4231, 0.7787, 0.9424], ["Pr", 0.1572, 0.4948, 0.6471], ["O", 0.8378, 0.6155, 0.8521], ["O", 0.8233, 0.6826, 0.9612], ["Pr", 0.8487, 0.1774, 0.633], ["O", 0.317, 0.1855, 0.9595], ["N", 0.6215, 0.9534, 0.8184], ["Pr", 0.0467, 0.5741, 0.9338], ["N", 0.4046, 0.7737, 0.8599], ["O", 0.8091, 0.646, 0.6159], ["O", 0.6321, 0.7583, 0.679], ["Pr", 0.5124, 0.8451, 0.6486], ["O", 0.6955, 0.8603, 0.6192], ["Pr", 0.7829, 0.9641, 0.7082], ["N", 0.1318, 0.3431, 0.8615], ["O", 0.4012, 0.9505, 0.6749], ["N", 0.1208, 0.2966, 0.6224], ["Pr", 0.9811, 0.1779, 0.8903]]}, "definitions": "The barrier for holes is the channel's valence edge less the insulator's, and that for electrons is the insulator's conduction edge less the channel's. By our own rule, the glass's valence edge passes over one filled level for every 20 anions, which in oxides usually puts it 0.2 to 0.7 eV under the highest, and with nitrogen can put it further. Its conduction edge passes over up to as many empty levels that are spread over fewer than ten atoms.", "run_times": ["r²SCAN and HSE06 on the channel's crystal in our DFT code (4 atoms): 11 s on 16 vCPUs (Intel Xeon).", "melt, quench and vibrations of the glass with PET-MAD, 6 runs (97 atoms): 1,571 to 1,630 s each on 4 vCPUs (AMD EPYC).", "r²SCAN relaxation of the glass in our DFT code, 6 runs (97 atoms): 340 to 2,204 s each on 16 vCPUs (AMD EPYC, Intel Xeon).", "levels of the glass in our DFT code, once with HSE06 and twice with dielectric-dependent PBE0, 6 runs (97 atoms): 282 to 773 s each on 16 vCPUs (AMD EPYC, Intel Xeon).", "melt and quench of the insulator on the channel with PET-MAD, 10 runs (273 atoms): 1,049 to 1,931 s each on 16 vCPUs (AMD EPYC).", "r²SCAN relaxation of the stack in our DFT code, 10 runs (363 atoms): 423 to 1,764 s each on 16 vCPUs (AMD EPYC, Intel Xeon)."]}